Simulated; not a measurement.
{"formula": "Na2PbMnCl6", "space_group": "R3", "property": "band gap", "method": {"name": "HSE06, without phonons or spin–orbit coupling, but for the values that name the coupling", "program": "dft", "known_error": "In our tests on 44 magnetic insulators of 3d metals, HSE06 missed the measured gap, mostly an edge of absorption, by 0.7 eV on average, and was usually too wide."}, "notes": ["Whether the gap is direct is judged in the zone of the magnetic cell, which is twice as large as the crystal's primitive cell and folds its bands.", "Excitations within a partly filled d shell can absorb light far below this gap.", "That is with the moments along c, and is only an estimate, since a magnet's band edges may be other states in the two methods.", "The remaining notes are on the crystal's structure and ground state.", "r²SCAN+U+rVV10 can choose the wrong magnetic order, or give one to a crystal that really has none."], "values": {"band_gap_eV": 4.8, "gap_type": "indirect", "least_direct_gap_eV": 4.87, "band_gap_with_spin_orbit_eV": 4.08, "sizes_of_the_largest_moments_within_atomic_spheres_μB": {"Mn": 4.5}}, "structure": {"cell": {"a": 6.873, "c": 18.531}, "sites": [["Na", "3a", 0, 0, 0], ["Na", "3a", 0, 0, 0.4915], ["Pb", "3a", 0, 0, 0.1972], ["Mn", "3a", 0, 0, 0.6908], ["Cl", "9b", 0.0069, 0.362, 0.4266], ["Cl", "9b", 0.0388, 0.6575, 0.268]], "relaxed_in": "r²SCAN+U+rVV10 (U = 1.7 eV on Mn)", "starting_structure": "a calculated one from the Alexandria database"}, "ground_state": {"method": "r²SCAN+U+rVV10", "program": "dft", "energy_above_hull_meV_per_atom": 39, "band_gap_eV": 4.18, "band_gap_with_spin_orbit_eV": 3.45, "magnetic_order": "antiferromagnetic"}, "notes_on_the_results": {"notes": ["The gap with spin–orbit coupling is HSE06's, less the 0.72 eV that the coupling takes from the gap in r²SCAN+U+rVV10 on this structure."]}, "run_times": {"this_property": ["HSE06 single point with band energies (20 atoms, 12 k-points, bands at 7 k-points, spin-polarised): 59 s on 16 vCPUs (AMD EPYC)."]}}